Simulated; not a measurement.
{"material": "amorphous SiO₂/largely crystalline HfO₂ with an oxide layer of 75% Mg and 25% Sc", "family": "dipole layers between amorphous silica and largely crystalline hafnia", "design": {"dopant": "Mg", "codopant": "Sc", "share": 25}, "added_cations_1e14_per_cm2": {"Mg": 5.44, "Sc": 1.81}, "method": "Learned potentials made this structure. NEP89 quenched the two films, and PET-MAD relaxed them, and then, with every mass set to 25 u, melted the middle of the stack at 5000 K, held it at 3200 K for 4.5 ps, cooled it to 1400 K in 9 ps and then to 100 K, and relaxed it. r²SCAN at 500 eV (PAW, Γ point, dipole correction) then relaxed it for up to 12 steps, towards 0.12 eV/Å. Atoms tagged 0 stayed where the potentials put them, and those tagged 2 moved as one body. The undoped stacks' and crystalline oxides' values were calculated beforehand in the DFT code, with the same PAW files. A threshold shift is the vacuum step of a blank, which is the same stack with a layer of HfO₂, less this stack's.", "check_against_measurements": "This method missed its check: for six elements, differences between mean shifts were 0.32 V off, where 0.25 was allowed and predicting no change gives 0.44. That supports a large change's direction, and not its size. The other quantities are unchecked. Measured with Sc alone, in other stacks: −0.05 V for a whole film of its oxide, with fixed charge taken out (Adachi et al., ECS Transactions 11(4), 157, 2007).", "limits": "There is no silicon channel, gate metal or fixed charge, and the layer was put at the interface by hand. The potentials have no explicit long-range electrostatics. PET-MAD's energies favour large dipoles more than r²SCAN's do, so it probably exaggerates differences between layers. The slab's free faces can set its gap. The melt's height is fixed by an assumed volume for each oxide, which the added thickness mostly repeats.", "note": "This is one small glass. Its step scatters from glass to glass by 0.6 to 1.2 V, depending on the layer, so only the mean of many is a prediction. A state's shares are as the DFT code divides it among the atoms, and another division would give other shares.", "zero_of_the_shifts": "The blank only adds HfO₂ to HfO₂, which should shift nothing, yet its vacuum step lies 0.26 ± 0.05 V from that of the stack with no layer, for an unknown cause. So the zero of these shifts is unsure by about that much, and those from the blank were mostly more negative than the measured ones.", "threshold_shift_of_all_cells_V": {"mean": -0.385, "standard_error": 0.079, "cells": 128, "mean_from_the_stack_with_no_layer": -0.121}, "r2SCAN": {"vacuum_step_hafnia_less_silica_eV": -0.954, "slab_gap_eV": 4.193, "highest_filled_state_shares": {"O": 0.95, "Si": 0.01, "Hf": 0.02, "Mg": 0.0, "Sc": 0.01}, "lowest_empty_state_shares": {"O": 0.4, "Si": 0.0, "Hf": 0.6, "Mg": 0.0, "Sc": 0.0}, "threshold_shift_V": 0.407, "largest_force_left_eV_per_angstrom": 0.098, "dopants": {"Mg": {"effective_coordination_number": 3.87, "oxygen_bond_angstrom": 2.003, "share_of_its_oxygens_on_Si": 0.71, "share_of_its_oxygens_on_Hf": 0.53}, "Sc": {"effective_coordination_number": 4.04, "oxygen_bond_angstrom": 2.031, "share_of_its_oxygens_on_Si": 0.62, "share_of_its_oxygens_on_Hf": 0.5}}, "Si_O_Si_bridges": 39, "oxygens_on_one_Si": 18, "O_O_bonds": 0}, "structure_from_the_learned_potentials": {"cell_angstrom": [10.5, 10.5, 28.0], "elements": "O O Si Si O O O O O Si O O O Si Si Si O O Si O Si O O Si O Si O Si O O O O O O O Si Si O Si O Si Si Si O O O Si Si O Si O O O O Si O O Si O O O O O O Si O O O O O Si O Hf O O O O Hf Hf Hf O O O O O Hf O Hf O Hf O O O O Hf Hf O O Hf O O O Hf Hf Hf O O O O Hf O O Hf O O Hf Hf O O O O O O O O Hf O Hf O O O O Hf O O O Hf Hf O Hf O O Hf O Mg Mg Sc O O O Mg O O O Mg Sc O O Mg O Mg", "tags": "01011100010100111110101100111011011000000010000101000001101110110101001122121222111121212111222212121112122211222112112212211112111212212221121211111111111111111", "positions_angstrom": [[4.548, 9.423, 6.189], [9.867, 3.505, 9.239], [1.286, 8.733, 8.798], [0.702, 2.65, 9.613], [4.657, 10.157, 11.806], [3.097, 1.122, 10.413], [8.358, 1.677, 8.359], [8.595, 7.397, 7.652], [8.01, 4.345, 7.464], [5.245, 7.213, 9.689], [7.079, 8.586, 5.699], [0.582, 1.596, 10.856], [4.397, 6.359, 8.576], [4.321, 5.8, 7.079], [8.13, 7.999, 17.072], [5.792, 10.043, 10.696], [8.586, 8.562, 10.094], [9.088, 6.045, 9.988], [0.191, 6.374, 10.313], [0.946, 1.65, 8.341], [8.252, 7.242, 9.217], [2.76, 8.645, 8.11], [6.234, 0.954, 9.822], [5.435, 3.705, 11.987], [8.089, 6.135, 5.473], [7.242, 4.876, 6.12], [5.575, 10.327, 14.665], [3.448, 2.549, 9.747], [7.175, 9.945, 11.624], [6.336, 0.711, 5.217], [6.764, 6.664, 9.49], [4.643, 6.928, 11.124], [6.229, 2.314, 7.256], [4.915, 7.836, 13.634], [5.063, 5.086, 12.814], [0.662, 1.818, 6.73], [0.393, 9.435, 6.123], [3.767, 2.085, 8.191], [6.037, 2.273, 5.659], [2.039, 2.406, 6.154], [8.977, 3.139, 7.928], [6.831, 1.205, 8.257], [1.752, 0.449, 10.99], [0.237, 0.528, 5.824], [6.647, 10.227, 7.636], [4.456, 2.57, 5.518], [3.451, 2.866, 6.773], [8.362, 8.765, 11.736], [1.895, 8.942, 5.681], [4.354, 6.586, 12.701], [9.952, 2.892, 6.645], [6.951, 3.549, 5.147], [3.434, 4.455, 7.056], [9.718, 8.455, 5.53], [8.378, 7.651, 6.065], [4.469, 3.376, 10.682], [2.11, 3.443, 9.641], [3.227, 8.516, 6.536], [9.547, 9.367, 12.636], [0.376, 7.289, 11.616], [1.984, 10.402, 12.491], [3.613, 6.975, 6.209], [5.618, 2.395, 12.953], [6.915, 3.842, 11.311], [6.135, 9.835, 6.138], [7.92, 7.322, 12.378], [0.512, 7.299, 8.974], [0.759, 5.004, 10.879], [0.296, 9.447, 7.736], [5.799, 5.492, 6.513], [8.919, 3.329, 14.076], [1.379, 9.577, 10.166], [1.351, 0.157, 21.323], [5.186, 8.912, 20.844], [6.534, 7.193, 19.29], [10.482, 0.161, 22.796], [1.014, 7.225, 19.272], [9.188, 1.907, 22.424], [1.35, 7.158, 21.322], [9.188, 8.906, 22.426], [8.059, 7.668, 15.489], [8.732, 2.18, 12.999], [2.372, 8.851, 14.467], [6.179, 1.816, 16.994], [5.231, 7.16, 22.802], [3.906, 9.951, 13.65], [8.043, 0.157, 22.852], [5.731, 5.401, 18.74], [2.463, 1.907, 21.04], [10.456, 5.502, 18.672], [0.952, 1.536, 16.806], [6.552, 8.588, 17.154], [10.483, 7.16, 22.797], [8.042, 3.658, 22.85], [3.935, 8.906, 22.427], [6.599, 7.158, 21.328], [2.786, 3.602, 16.076], [10.436, 5.413, 20.839], [1.664, 2.588, 14.909], [7.711, 1.908, 21.04], [0.4, 6.966, 14.287], [0.845, 0.163, 19.118], [7.67, 3.35, 17.222], [1.35, 3.658, 21.323], [5.099, 8.578, 18.642], [8.042, 7.157, 22.853], [5.231, 0.159, 22.801], [7.712, 5.408, 21.039], [3.36, 1.186, 18.248], [5.026, 2.013, 18.702], [7.713, 8.907, 21.04], [5.231, 3.659, 22.802], [3.935, 5.407, 22.428], [3.37, 6.325, 15.828], [1.168, 3.8, 19.138], [3.936, 1.906, 22.429], [2.477, 0.102, 16.876], [6.798, 5.14, 17.122], [10.436, 8.912, 20.84], [5.185, 5.412, 20.845], [4.26, 3.933, 18.417], [10.482, 3.659, 22.795], [2.79, 3.658, 22.85], [1.122, 5.853, 17.087], [3.877, 9.214, 17.254], [0.067, 2.089, 18.49], [6.636, 3.512, 19.199], [6.6, 0.156, 21.329], [6.063, 0.082, 19.146], [8.701, 1.634, 18.057], [10.266, 3.22, 14.971], [2.791, 0.157, 22.851], [1.772, 7.402, 15.681], [10.436, 1.912, 20.838], [2.464, 8.908, 21.036], [2.948, 0.868, 15.028], [9.187, 5.407, 22.425], [6.599, 3.658, 21.328], [5.184, 1.913, 20.844], [2.981, 5.081, 17.289], [9.105, 7.031, 17.998], [2.79, 7.157, 22.85], [0.028, 8.873, 18.664], [2.463, 5.408, 21.038], [7.399, 0.244, 17.725], [8.01, 5.39, 11.654], [1.209, 5.314, 12.796], [4.182, 6.658, 18.358], [8.932, 4.866, 13.392], [1.16, 8.906, 16.992], [7.343, 1.876, 11.797], [7.668, 3.112, 15.188], [1.946, 3.598, 13.284], [8.859, 9.407, 17.572], [6.169, 8.46, 15.073], [0.869, 8.648, 12.906], [5.446, 8.85, 9.636], [2.764, 6.518, 12.885], [8.942, 6.743, 14.045], [9.446, 3.986, 17.903], [6.096, 1.781, 14.816]]}, "structure_after_r2SCAN": {"cell_angstrom": [10.5, 10.5, 28.0], "elements": "O O Si Si O O O O O Si O O O Si Si Si O O Si O Si O O Si O Si O Si O O O O O O O Si Si O Si O Si Si Si O O O Si Si O Si O O O O Si O O Si O O O O O O Si O O O O O Si O Hf O O O O Hf Hf Hf O O O O O Hf O Hf O Hf O O O O Hf Hf O O Hf O O O Hf Hf Hf O O O O Hf O O Hf O O Hf Hf O O O O O O O O Hf O Hf O O O O Hf O O O Hf Hf O Hf O O Hf O Mg Mg Sc O O O Mg O O O Mg Sc O O Mg O Mg", "tags": "01011100010100111110101100111011011000000010000101000001101110110101001122121222111121212111222212121112122211222112112212211112111212212221121211111111111111111", "positions_angstrom": [[4.548, 9.423, 6.189], [9.844, 3.512, 9.237], [1.286, 8.733, 8.798], [0.682, 2.669, 9.6], [4.589, 10.138, 11.699], [3.06, 1.156, 10.391], [8.358, 1.677, 8.359], [8.595, 7.397, 7.652], [8.01, 4.345, 7.464], [5.234, 7.23, 9.666], [7.079, 8.586, 5.699], [0.559, 1.62, 10.84], [4.397, 6.359, 8.576], [4.321, 5.8, 7.079], [8.012, 7.965, 16.845], [5.758, 10.039, 10.638], [8.593, 8.594, 10.046], [9.064, 6.035, 9.925], [0.154, 6.358, 10.287], [0.946, 1.65, 8.341], [8.244, 7.261, 9.205], [2.76, 8.645, 8.11], [6.204, 0.981, 9.802], [5.35, 3.756, 11.918], [8.089, 6.135, 5.473], [7.242, 4.876, 6.12], [5.617, 10.304, 14.475], [3.404, 2.577, 9.715], [7.128, 9.945, 11.558], [6.336, 0.711, 5.217], [6.758, 6.685, 9.503], [4.602, 6.953, 11.082], [6.229, 2.314, 7.256], [4.814, 7.833, 13.548], [4.964, 5.104, 12.78], [0.662, 1.818, 6.73], [0.393, 9.435, 6.123], [3.767, 2.085, 8.191], [6.037, 2.273, 5.659], [2.039, 2.406, 6.154], [8.977, 3.139, 7.928], [6.831, 1.205, 8.257], [1.725, 0.477, 10.967], [0.237, 0.528, 5.824], [6.647, 10.227, 7.636], [4.456, 2.57, 5.518], [3.451, 2.866, 6.773], [8.33, 8.796, 11.681], [1.895, 8.942, 5.681], [4.248, 6.586, 12.634], [9.952, 2.892, 6.645], [6.951, 3.549, 5.147], [3.434, 4.455, 7.056], [9.718, 8.455, 5.53], [8.378, 7.651, 6.065], [4.399, 3.439, 10.618], [2.077, 3.472, 9.565], [3.227, 8.516, 6.536], [9.508, 9.376, 12.603], [0.219, 7.265, 11.593], [1.937, 10.456, 12.472], [3.613, 6.975, 6.209], [5.568, 2.413, 12.82], [6.803, 3.925, 11.202], [6.135, 9.835, 6.138], [7.824, 7.368, 12.287], [0.512, 7.299, 8.974], [0.752, 4.997, 10.834], [0.296, 9.447, 7.736], [5.799, 5.492, 6.513], [8.916, 3.344, 13.777], [1.37, 9.573, 10.176], [1.244, 0.143, 21.013], [5.079, 8.897, 20.534], [6.432, 7.171, 18.979], [10.376, 0.146, 22.486], [0.899, 7.204, 18.979], [9.081, 1.892, 22.113], [1.243, 7.143, 21.012], [9.081, 8.891, 22.116], [8.025, 7.641, 15.268], [8.705, 2.222, 12.681], [2.326, 8.856, 14.349], [6.096, 1.826, 16.696], [5.124, 7.146, 22.492], [3.893, 9.919, 13.559], [7.936, 0.142, 22.542], [5.63, 5.379, 18.43], [2.356, 1.893, 20.73], [10.323, 5.492, 18.387], [0.823, 1.486, 16.462], [6.434, 8.544, 16.868], [10.377, 7.146, 22.487], [7.936, 3.643, 22.54], [3.828, 8.891, 22.117], [6.493, 7.143, 21.018], [2.67, 3.49, 15.905], [10.329, 5.398, 20.529], [1.699, 2.512, 14.6], [7.604, 1.893, 20.73], [0.381, 6.944, 14.177], [0.768, 0.147, 18.803], [7.597, 3.344, 16.952], [1.244, 3.643, 21.012], [4.98, 8.54, 18.345], [7.935, 7.142, 22.543], [5.124, 0.145, 22.491], [7.605, 5.394, 20.729], [3.279, 1.124, 17.998], [4.94, 1.971, 18.408], [7.607, 8.892, 20.73], [5.125, 3.645, 22.492], [3.828, 5.392, 22.118], [3.281, 6.155, 15.621], [1.1, 3.8, 18.812], [3.829, 1.892, 22.119], [2.345, 0.056, 16.652], [6.722, 5.127, 16.821], [10.329, 8.897, 20.53], [5.078, 5.398, 20.535], [4.177, 3.881, 18.18], [10.376, 3.644, 22.485], [2.683, 3.644, 22.54], [1.003, 5.836, 16.838], [3.718, 9.118, 16.97], [-0.02, 2.072, 18.16], [6.564, 3.502, 18.895], [6.493, 0.142, 21.019], [5.976, 0.062, 18.834], [8.613, 1.605, 17.775], [10.363, 3.31, 14.515], [2.684, 0.142, 22.541], [1.771, 7.363, 15.532], [10.329, 1.898, 20.528], [2.357, 8.893, 20.726], [3.001, 0.846, 14.874], [9.08, 5.393, 22.114], [6.492, 3.643, 21.018], [5.077, 1.898, 20.534], [2.824, 4.969, 17.11], [8.974, 7.005, 17.782], [2.683, 7.142, 22.54], [-0.097, 8.856, 18.388], [2.356, 5.393, 20.728], [7.298, 0.233, 17.401], [7.888, 5.459, 11.518], [1.159, 5.232, 12.761], [4.061, 6.616, 18.11], [8.868, 4.902, 13.172], [1.031, 8.878, 16.753], [7.238, 1.954, 11.581], [7.733, 3.058, 14.938], [2.166, 3.59, 13.065], [8.73, 9.38, 17.32], [6.212, 8.433, 14.793], [0.843, 8.642, 12.812], [5.429, 8.86, 9.562], [2.652, 6.56, 12.749], [8.952, 6.749, 13.857], [9.399, 3.947, 17.552], [6.08, 1.754, 14.612]]}, "run_times": ["melt and quench of 2 cells with the learned potential PET-MAD, 64 runs (161 atoms): 1,972 to 5,791 s each on 4 vCPUs (AMD EPYC, Intel Xeon).", "r²SCAN relaxation, 128 runs (161 atoms): 85 to 767 s each on 16 vCPUs (AMD EPYC, Intel Xeon).", "HSE06 single point, 4 runs (161 atoms): 411 to 1,130 s each on 16 vCPUs (AMD EPYC, Intel Xeon)."]}